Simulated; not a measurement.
{"material": "amorphous ZrO₂", "defect": "Li in place of Zr", "method": "These results are calculated by density functional theory, in the hybrid HSE06 unless a key names another functional. The film is modelled by 6 periodic cells, with no surface, which were chosen from 12 for a low energy and a wide gap. First the learned potential PET-MAD-S 1.6 quenched them from the melt at about 70 K/ps, with springs to keep hot anions from pairing. r²SCAN then aged each by keeping whichever of over 100 local disturbances lowered it, and r²SCAN+rVV10 relaxed it to zero stress. Plain r²SCAN then relaxed its atoms once more. Each site is a random Zr atom of a cell. The film only relaxes about the defect, and isn't melted or annealed with it, so an impurity that was there during growth may be bonded otherwise. Our plane-wave PAW DFT code relaxed each charge at fixed volume and spin, first in r²SCAN (500 eV) from distorted starts and from the neighbouring charges' structures, and then in HSE06 (450 eV) from the best of those, at Γ. Spin–orbit coupling and zero-point motion are left out. Charged cells have Kumagai and Oba's correction, and vertical levels that of Gake et al., both in our own code, with the film's dielectric constants from perturbation theory in r²SCAN, at Γ in one to three of its cells.", "known_error": "In our tests, mostly on vacancies, H and main-group guests in oxides and nitrides, a site's thermodynamic level in HSE06 moved by 0.05 eV in VASP at the same structures (root mean square), by 0.2 in a cell four times as large, and by 0.2 with 60% more starts, which moved a mean of six sites by 0.1. Most hardly moved, and a few by 1 eV or more. Those starts moved HSE06's vertical levels by 0.4 eV, and formation energies in both HSE06 and r²SCAN by 0.2, apart from two sites in Si₃N₄. Where we compared them, HSE06's gaps of such cells lay from about 1.5 eV under measured ones (SiO₂ and AlN) to about 1 over (Nb₂O₅), so whether a level near an edge is in a real film's gap isn't settled.", "check_against_measurements": "In HSE06, eleven vertical levels in amorphous oxides were 0.9 eV from measured absorption, photoemission and detrapping energies (root mean square), which misses our bar of 0.6, though an absorption also has the attraction that these leave out. The error in a change was 1.2 eV, against 2.1 for predicting none. HSE06's thermodynamic levels in two silicate glasses failed against redox potentials in melts: under 80% of pairs were in order, and changes were worse than predicting none. A melt compensates each charge and these cells don't, and the errors follow the defect's charge, by about 1 eV for each unit.", "definitions": "A level is the Fermi level at which two relaxed charges are equal in energy, whatever barrier lies between them. A vertical level keeps the atoms of its first charge, and has no attraction between electron and hole. Each method's edges are its own highest filled and lowest empty levels of the same cell with nothing added. They can be tail states, and they and the film's own traps can lie on the miscoordinated atoms that a fast quench leaves. U is the level at which a charge gains an electron less that at which it loses one. It is given only at sites where every carrier is on or beside the defect, and the spin on the Li changes in both steps with no bond between anions made or broken, so its mean needn't be the difference of the mean levels. A carrier counts as spread if under about half of it lies in a sphere of 15 atoms' volume. So small a cell can't hold a shallow, hydrogen-like state. A state with no unpaired electron is spin-restricted. Each method has its own state of each charge, which is the lowest that it found, except that one with a spread carrier has to be 0.7 eV lower to count, and one with a carrier trapped elsewhere 0.5 eV. Charges that weren't tried can be lower, as the film itself can trap further carriers. A bond is any contact within 0.45 Å of the covalent radii's sum that no third atom bridges at over 80°. Formation energies have the Fermi level at the method's own valence edge, and exchange atoms with bcc Li and ω-Zr. They leave out what the glass itself gained, where undoing the defect shows a gain. If the Li held all the change, its formal valence would be the charge plus 4. An atom's spin or share is that in its Voronoi cell.", "charges_tried": ["−1", "−2", "−3"], "site": "2 of 6", "place_angstrom": [0.9, 9.53, 11.03], "bonds_of_the_Zr_that_was_there_in_r2scan": "O at 2.03, O at 2.04, O at 2.15, O at 2.15, O at 2.21, O at 2.22, O at 2.26 Å", "the_host_cells_atoms_by_number_of_bonds_in_r2scan": {"O": {"2": 3, "3": 43, "4": 26}, "Zr": {"5": 1, "6": 15, "7": 16, "8": 4}}, "structure_before_relaxing_made_from_the_r2scan_host": {"lattice_angstrom": [[10.861, 0.151, -0.11], [0.15, 10.76, 0.045], [-0.113, 0.045, 11.464]], "positions_angstrom": {"O1": [0.73, 4.31, 7.29], "O2": [6.19, 6.11, 2.67], "O3": [8.78, 1.59, 7.95], "O4": [4.35, 8.71, 2.46], "O5": [4.2, 3.57, 3.59], "O6": [9.13, 3.8, 9.23], "O7": [7.6, 9.47, 9.8], "O8": [1.07, 7.69, 3.89], "O9": [5.86, 8.81, 6.15], "O10": [7.68, 1.45, 10.52], "O11": [7.83, 4.8, 4.19], "O12": [6.76, 4.52, 10.33], "O13": [4.13, 9.44, 11.27], "O14": [4.54, 1.29, 11.32], "O15": [1.92, 7.58, 10.97], "O16": [0.41, 2.26, 9.18], "O17": [2.06, 2.89, 0.31], "O18": [6.11, 3.83, 1.19], "O19": [1.89, 5.22, 5.14], "O20": [6.24, 3.5, 5.52], "O21": [0.19, 0.56, 0.43], "O22": [4.6, 7.07, 7.99], "O23": [7.41, 7.14, 4.8], "O24": [0.77, 10.2, 3.79], "O25": [3.66, 10.44, 4.67], "O26": [0.07, 10.2, 6.84], "O27": [3.08, 10.4, 7.68], "O28": [3.69, 4.33, 6.91], "O29": [3.76, 1.9, 5.94], "O30": [10.2, -0.07, 9.42], "O31": [2.92, 2.02, 8.66], "O32": [1.68, 2.32, 4.25], "O33": [6.6, 6.89, 9.81], "O34": [0.8, 1.76, 6.66], "O35": [5.22, 6.02, 5.3], "O36": [10.17, 5.62, 4.28], "O37": [10.24, 1.79, 2.98], "O38": [8.07, 9.63, 7.39], "O39": [2.84, 6.3, 2.16], "O40": [9.06, 10.29, 1.9], "O41": [8.75, 6.04, 10.92], "O42": [6.71, 9.46, 3.83], "O43": [2.85, 5.44, 9.22], "O44": [2.15, 10.86, 10.16], "O45": [7.63, 2.49, 3.04], "O46": [9.8, 7.99, 6.16], "O47": [0.65, 5.04, 10.47], "O48": [8.58, 4.92, 1.79], "O49": [0.96, 8.74, 9.03], "O50": [7.55, 6.92, 7.42], "O51": [1.6, 6.89, 7.17], "O52": [6.26, 4.65, 7.89], "O53": [5.37, 1.07, 2.92], "O54": [9.03, 4.99, 6.86], "O55": [10.57, 6.73, 1.85], "O56": [10.1, 6.87, 8.51], "O57": [10.09, 3.06, 0.39], "O58": [6.09, 0.96, 6.67], "O59": [9.24, 8.35, 3.64], "O60": [0.41, 4.04, 2.4], "O61": [6.71, 10.44, 1.16], "O62": [7.72, 7.58, 1.28], "O63": [10.16, 8.82, 0.2], "O64": [8.83, 10.87, 4.72], "O65": [4.8, 6.33, 11.43], "O66": [9.67, 2.81, 5.3], "O67": [4.3, 3.73, 10.22], "O68": [3.55, 7.81, 4.91], "O69": [1.77, 8.99, 1.58], "O70": [2.76, 0.76, 2.15], "O71": [5.67, 1.89, 8.96], "O72": [5.43, 10.08, 8.53], "Zr73": [6.92, 5.76, 0.53], "Zr74": [5.48, 7.71, 4.08], "Zr75": [2.1, 3.29, 6.04], "Zr76": [3.45, 6.35, 6.39], "Zr77": [9.7, 1.86, 10.3], "Zr78": [2.2, 3.52, 9.95], "Zr79": [5.98, 2.73, 10.94], "Zr80": [10.01, 8.99, 7.95], "Zr81": [4.66, 10.47, 6.44], "Zr82": [8.51, 6.56, 3.11], "Zr83": [-0.11, 6.03, 6.3], "Zr84": [7.44, 0.43, 2.96], "Zr85": [0.94, 1.93, 1.68], "Zr86": [8.24, 5.58, 8.99], "Zr87": [4.92, 5.52, 9.45], "Zr88": [8.14, 9.26, 0.3], "Zr89": [8.09, 9.03, 5.37], "Zr90": [9.41, 3.56, 3.41], "Zr91": [4.7, 10.61, 1.38], "Zr92": [6.38, 8.25, 8.31], "Zr93": [7.22, 0.53, 8.55], "Zr94": [1.25, 6.65, 9.27], "Zr95": [5.25, 2.88, 7.09], "Zr96": [7.05, 5.39, 6.02], "Zr97": [2.51, 9.1, 3.61], "Zr98": [10.63, 8.91, 2.32], "Zr99": [10.33, 5.08, 0.46], "Zr100": [10.6, 0.93, 4.9], "Zr101": [3.9, 0.38, 9.58], "Zr102": [9.94, 3.18, 7.4], "Zr103": [3.56, 7.54, 0.77], "Zr104": [1.12, 0.43, 8.23], "Zr105": [6.09, 3.96, 3.24], "Zr106": [1.28, 5.77, 3.23], "Zr107": [3.61, 1.68, 3.81], "Li108": [0.9, 9.53, 11.03]}}, "gap_in_hse06_ev": 5.35, "gap_in_r2scan_ev": 4.2, "levels": [{"charges": "−1/−2", "above_valence_edge_in_hse06_ev": 2.33, "below_conduction_edge_in_hse06_ev": 3.02, "above_valence_edge_in_r2scan_ev": 1.24, "notes_on_hse06": ["Here the spin changes on the atoms beside the Li, and hardly on the Li itself."]}, {"charges": "−2/−3", "above_valence_edge_in_hse06_ev": 1.4, "below_conduction_edge_in_hse06_ev": 3.95, "above_valence_edge_in_r2scan_ev": 0.7, "notes_on_hse06": ["Here the spin changes on the atoms beside the Li, and hardly on the Li itself."]}, {"charges": "−1/−3", "above_valence_edge_in_hse06_ev": 1.87, "below_conduction_edge_in_hse06_ev": 3.48, "above_valence_edge_in_r2scan_ev": 0.97}], "vertical_levels": [{"from_charge": "−2", "to_charge": "−3", "above_valence_edge_in_hse06_ev": 3.17, "below_conduction_edge_in_hse06_ev": 2.18}], "states_in_hse06": [{"charge": "−1", "unpaired_electrons": 0, "carriers": "on or beside the defect", "lowest_of_the_charges_tried_at_fermi_levels": "below 1.87 eV", "formation_energy_in_r2scan_ev": 10.48, "correction_included_in_hse06_ev": 0.3, "bonds_of_the_added_Li": "O at 1.85, O at 1.90, O at 1.95, O at 2.10 Å", "new_bonds_between_anions": ["O44–O49 at 1.43 Å"], "other_minima": [{"uncorrected_energy_over_this_in_hse06_ev": 0.81, "unpaired_electrons": 2, "carriers": "some trapped elsewhere in the film"}], "unpaired_electrons_tried_in_either_method": [0, 2], "starts": {"HSE06": 4, "r²SCAN": 19}, "largest_force_ev_per_angstrom": 0.036, "relaxed_positions_of_atoms_that_moved_over_0.15_angstrom": {"O3": [8.64, 1.7, 7.65], "O5": [4.35, 3.51, 3.59], "O7": [7.9, 9.29, 9.61], "O9": [5.67, 8.81, 6.21], "O13": [4.01, 9.36, 11.34], "O14": [4.61, 1.07, 11.17], "O15": [1.93, 7.4, 10.98], "O17": [2.08, 3.04, 0.45], "O21": [0.31, 0.69, 0.29], "O26": [-0.1, 10.25, 6.83], "O30": [10.0, 0.0, 9.22], "O31": [2.64, 1.57, 9.29], "O32": [1.79, 2.43, 4.18], "O38": [7.99, 9.69, 7.26], "O44": [1.76, 9.81, 9.84], "O49": [1.2, 8.9, 8.89], "O56": [10.07, 7.05, 8.74], "O69": [1.83, 8.89, 1.72], "O71": [5.89, 2.15, 8.81], "Zr74": [5.46, 7.85, 4.24], "Zr80": [9.75, 9.04, 8.19], "Zr88": [8.27, 9.2, 0.23], "Zr89": [8.3, 9.05, 5.31], "Zr101": [3.65, -0.11, 9.69], "Zr103": [3.42, 7.5, 0.84], "Zr104": [0.94, 0.37, 8.21], "Li108": [0.82, 9.65, 11.43]}}, {"charge": "−2", "unpaired_electrons": 1, "carriers": "on or beside the defect", "formation_energy_in_r2scan_ev": 11.72, "correction_included_in_hse06_ev": 0.77, "bonds_of_the_added_Li": "O at 1.87, O at 1.98, O at 2.00, O at 2.18, O at 2.38 Å", "atoms_with_most_spin": [{"atom": "O21", "spin": 0.85, "from_the_added_atom_angstrom": 2.5, "bonds": "Zr at 2.17, Zr at 2.29 Å"}], "other_minima": [{"uncorrected_energy_over_this_in_hse06_ev": -0.18, "unpaired_electrons": 1, "carriers": "some trapped elsewhere in the film"}, {"uncorrected_energy_over_this_in_hse06_ev": 0.14, "unpaired_electrons": 1}, {"uncorrected_energy_over_this_in_hse06_ev": 0.26, "unpaired_electrons": 1}], "unpaired_electrons_tried_in_either_method": [1], "starts": {"HSE06": 4, "r²SCAN": 12}, "largest_force_ev_per_angstrom": 0.04, "relaxed_positions_of_atoms_that_moved_over_0.15_angstrom": {"O2": [6.32, 6.01, 2.64], "O3": [8.47, 1.79, 7.44], "O7": [7.8, 9.22, 9.62], "O9": [5.48, 8.83, 6.29], "O15": [2.02, 7.56, 10.84], "O16": [0.26, 2.13, 9.11], "O23": [7.46, 7.3, 4.84], "O26": [-0.3, 10.19, 6.68], "O27": [2.89, 10.34, 7.81], "O30": [9.64, 0.07, 9.12], "O31": [3.0, 1.99, 8.89], "O34": [0.87, 1.63, 6.68], "O35": [5.26, 6.17, 5.38], "O38": [7.87, 9.66, 7.21], "O41": [8.66, 5.91, 10.97], "O42": [6.85, 9.6, 4.04], "O44": [1.79, 10.73, 10.18], "O46": [9.8, 7.86, 6.34], "O49": [0.64, 8.76, 8.85], "O56": [9.95, 6.83, 8.78], "O59": [9.38, 8.39, 3.54], "O64": [8.93, 11.0, 4.56], "O66": [9.94, 2.94, 5.25], "O69": [1.89, 8.89, 1.69], "O71": [5.95, 2.19, 8.86], "O72": [5.38, 10.16, 8.67], "Zr74": [5.48, 8.02, 4.39], "Zr80": [9.59, 8.83, 8.26], "Zr81": [4.49, 10.58, 6.63], "Zr85": [1.08, 2.02, 1.85], "Zr88": [8.26, 9.21, 0.22], "Zr89": [8.55, 9.15, 5.29], "Zr93": [7.29, 0.61, 8.42], "Zr98": [10.75, 8.93, 2.1], "Zr101": [3.52, 0.17, 9.73], "Zr104": [0.76, 0.14, 8.25], "Li108": [0.94, 9.24, 10.95]}}, {"charge": "−3", "unpaired_electrons": 0, "lowest_of_the_charges_tried_at_fermi_levels": "above 1.87 eV", "formation_energy_in_r2scan_ev": 12.42, "correction_included_in_hse06_ev": 1.31, "bonds_of_the_added_Li": "O at 1.86, O at 2.01, O at 2.08, O at 2.23, O at 2.31 Å", "unpaired_electrons_tried_in_either_method": [0], "starts": {"HSE06": 2, "r²SCAN": 9}, "largest_force_ev_per_angstrom": 0.009, "relaxed_positions_of_atoms_that_moved_over_0.15_angstrom": {"O3": [8.46, 1.78, 7.43], "O7": [7.77, 9.2, 9.63], "O9": [5.46, 8.8, 6.26], "O15": [2.0, 7.61, 10.83], "O16": [0.24, 2.06, 9.13], "O23": [7.48, 7.3, 4.86], "O26": [-0.33, 10.16, 6.57], "O27": [2.91, 10.36, 7.71], "O30": [9.61, 0.02, 9.06], "O31": [3.01, 2.01, 8.82], "O34": [0.83, 1.6, 6.71], "O35": [5.28, 6.15, 5.38], "O38": [7.86, 9.62, 7.2], "O41": [8.64, 5.93, 10.98], "O42": [6.86, 9.59, 4.06], "O44": [1.86, 10.65, 10.05], "O46": [9.81, 7.82, 6.35], "O49": [0.62, 8.73, 8.76], "O56": [9.94, 6.81, 8.82], "O59": [9.39, 8.37, 3.57], "O64": [8.92, 11.03, 4.54], "O66": [9.92, 2.95, 5.26], "O69": [1.88, 8.9, 1.66], "O71": [5.96, 2.17, 8.87], "Zr74": [5.51, 7.98, 4.36], "Zr77": [9.7, 1.77, 10.43], "Zr80": [9.55, 8.77, 8.27], "Zr81": [4.52, 10.57, 6.56], "Zr89": [8.62, 9.19, 5.29], "Zr93": [7.31, 0.59, 8.42], "Zr98": [10.72, 8.93, 2.11], "Zr101": [3.55, 0.2, 9.65], "Zr104": [0.75, 0.08, 8.21], "Li108": [0.96, 9.4, 11.1]}}]}